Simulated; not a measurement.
{"formula": "ScRu2GaC", "space_group": "Cmcm", "property": "relaxed structure and formation energy", "method": {"name": "r²SCAN", "program": "dft", "known_error": "On alloys and other crystals with few anions or none in our tests, it missed measured formation enthalpies by 0.05 eV per atom and volumes by 1.5% on average. Its competing phases and elements may have used any of our builds. Put on one zero, their energies agreed within 0.13 meV per atom in nine of ten, but about one magnetic run in fifty ended in another state."}, "notes": ["A learned potential took the relaxation's first steps, and DFT finished it. No distortion of lower symmetry was looked for, except any that an order of spins or orbitals brings, so the crystal may be unstable against one.", "The hull is built from a list of measured and predicted phases of these elements, in the same method. Most of those were relaxed by a learned potential and then loosely by DFT, which in a few left the potential's cell as it was.", "In our tests the cohesive energies of 22 transition metals missed by 0.4 eV per atom on average, and a compound carries its elements' errors in proportion.", "The states at the Fermi level are averaged over about 0.1 eV.", "Our list of phases has no other structure of this formula, so none was compared."], "structure": {"cell": {"a": 3.096, "b": 12.164, "c": 7.496}, "sites": [["Sc", "4c", 0, 0.475, 0.25], ["Ru", "8f", 0, 0.1478, 0.0436], ["Ga", "4c", 0, 0.757, 0.25], ["C", "4a", 0, 0, 0]], "relaxed_in": "r²SCAN", "before_relaxation": {"source": "a calculated one from the Alexandria database", "space_group": "Cmcm", "cell": {"a": 3.102, "b": 12.347, "c": 7.528}, "sites": [["Sc", "4c", 0, 0.4758, 0.25], ["Ru", "8f", 0, 0.1472, 0.0445], ["Ga", "4c", 0, 0.7588, 0.25], ["C", "4a", 0, 0, 0]]}}, "values": {"formation_energy_eV_per_atom": -0.412, "energy_above_hull_meV_per_atom": 42, "cohesive_energy_eV_per_atom": 5.83, "band_gap_eV": 0.0, "states_at_fermi_level_per_eV_per_atom": 0.42, "unenhanced_sommerfeld_coefficient_mJ_per_K2_per_mol_of_atoms": 0.98, "density_g_per_cm3": 7.74, "volume_Å3_per_atom": 14.11, "magnetic_order": "none", "dimensions_of_bonding": 3, "is_polar": false, "nearest_neighbours_Å": {"Ru–C": 1.83, "Sc–C": 2.45, "Ru–Ga": 2.49}, "neighbours": {"Sc": "4 C at 2.45 Å, 8 Ru (4 at 3.04 and 4 at 3.08 Å), 2 Ga at 3.07 Å and 2 Sc at 3.10 Å", "Ru": "1 C at 1.83 Å, 3 Ga (1 at 2.49 and 2 at 2.56 Å), 5 Ru (2 at 3.00, 1 at 3.09 and 2 at 3.10 Å) and 4 Sc (2 at 3.04 and 2 at 3.08 Å)", "Ga": "6 Ru (2 at 2.49 and 4 at 2.56 Å), 2 Sc at 3.07 Å and 2 Ga at 3.10 Å", "C": "2 Ru at 1.83 Å (180° apart) and 4 Sc at 2.45 Å [CRu₂Sc₄ octahedron, uneven bonds, angles 78 to 102°]"}, "lowest_mixture_of_other_formulas": [{"formula": "Sc3RuC4", "space_group": "C2/m", "share_of_atoms": 0.4, "formation_energy_eV_per_atom": -0.589, "structure_is_from": "the Materials Project"}, {"formula": "ScRu6Ga5", "space_group": "Immm", "share_of_atoms": 0.4, "formation_energy_eV_per_atom": -0.425, "structure_is_by_analogy": true}, {"formula": "ScRu3Ga2", "space_group": "P-3m1", "share_of_atoms": 0.1, "formation_energy_eV_per_atom": -0.488, "structure_is_by_analogy": true}, {"formula": "Ru", "share_of_atoms": 0.1}], "energy_above_that_mixture_meV_per_atom": 42}, "notes_on_the_results": {"notes": ["Through its 4 C, Sc shares edges with 4 Sc, and corners with 4 Sc (Sc–C–Sc 180°). That count leaves out Ru and Ga.", "The formation energy is relative to hcp Sc (ferromagnetic in r²SCAN, unlike the real metal; the moments lower that metal by about 40 meV per Sc atom), hcp Ru, α-Ga and graphite.", "No lower state came from starting with parallel or opposed spins."]}, "run_times": {"relaxation_and_ground_state": ["The learned potential PET-MAD, first guess at the structure, which DFT may not use (10 atoms): 14 s on 4 vCPUs (AMD EPYC).", "r²SCAN single point, 9 runs (10 atoms): from 9 s (270 k-points, light settings) to 34 s (270 k-points, spin-polarised, light settings) on 4 vCPUs (AMD EPYC), summing to 3.1 min.", "r²SCAN single point, 3 runs (spin-polarised, light settings): from 10 s (10 atoms, 270 k-points) to 29 s (20 atoms, 144 k-points) on 16 vCPUs (AMD EPYC), summing to 63 s.", "r²SCAN relaxation (10 atoms, 270 k-points, 7 steps): 9 s on 16 vCPUs (AMD EPYC).", "r²SCAN single point with band energies (10 atoms, 320 k-points, bands at 286 k-points): 10 s on 16 vCPUs (AMD EPYC).", "Together these used 35 vCPU-minutes."]}}